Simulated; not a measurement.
{"formula": "Ba2YScS5", "space_group": "Cmc2_1", "property": "electric field gradients and quadrupole couplings", "method": {"name": "r²SCAN+rVV10", "program": "dft", "known_error": "In our tests on 74 crystals, 83 quadrupole couplings of various elements lay typically 10% from the measured ones, and within 25% four times in five, though small ones can be far off."}, "notes": ["The gradients are for atoms at rest. Vzz is the tensor's principal value of largest size. A coupling is the size of eQVzz/h, for the isotope's tabulated quadrupole moment Q (Stone, IAEA, INDC(NDS)-0833, 2021). A site's number counts its element's sites in the structure's order.", "The remaining notes are on the crystal's structure and ground state.", "The gap in r²SCAN+rVV10 is typically 20 to 30% too narrow, by our tests."], "caution": "Some of these results are doubtful; see the notes after them.", "structure": {"cell": {"a": 4.187, "b": 17.012, "c": 13.14}, "sites": [["Ba", "4a", 0, 0.1066, 0], ["Ba", "4a", 0, 0.1425, 0.3844], ["Y", "4a", 0, 0.2121, 0.673], ["Sc", "4a", 0, 0.4736, 0.2348], ["S", "4a", 0, 0.0517, 0.64], ["S", "4a", 0, 0.2832, 0.0375], ["S", "4a", 0, 0.3234, 0.3059], ["S", "4a", 0, 0.3726, 0.6905], ["S", "4a", 0, 0.4899, 0.9119]], "relaxed_in": "r²SCAN+rVV10", "starting_structure": "a calculated one from the Alexandria database"}, "values": {"sites": {"Ba1": {"Vzz_1e21_V_per_m2": -10.8, "asymmetry": 0.01, "isotope": "137Ba", "quadrupole_coupling_size_MHz": 61.8, "highest_NQR_line_MHz": 30.9}, "Ba2": {"Vzz_1e21_V_per_m2": 3.42, "asymmetry": 0.05, "isotope": "137Ba", "quadrupole_coupling_size_MHz": 19.5, "highest_NQR_line_MHz": 9.75}, "Y": {"Vzz_1e21_V_per_m2": 2.99, "asymmetry": 0.75}, "Sc": {"Vzz_1e21_V_per_m2": 2.03, "asymmetry": 0.94, "Vzz_axis": "towards a neighbouring S", "isotope": "45Sc", "quadrupole_coupling_size_MHz": 10.8, "highest_NQR_line_MHz": 2.09}, "S1": {"Vzz_1e21_V_per_m2": 1.25, "asymmetry": 0.72, "isotope": "33S", "quadrupole_coupling_size_MHz": 2.09, "highest_NQR_line_MHz": 1.13}, "S2": {"Vzz_1e21_V_per_m2": 2.66, "asymmetry": 0.75, "isotope": "33S", "quadrupole_coupling_size_MHz": 4.47, "highest_NQR_line_MHz": 2.44}, "S3": {"Vzz_1e21_V_per_m2": -1.92, "asymmetry": 0.11, "isotope": "33S", "quadrupole_coupling_size_MHz": 3.23, "highest_NQR_line_MHz": 1.62}, "S4": {"Vzz_1e21_V_per_m2": 1.68, "asymmetry": 0.83, "isotope": "33S", "quadrupole_coupling_size_MHz": 2.82, "highest_NQR_line_MHz": 1.56}, "S5": {"Vzz_1e21_V_per_m2": 1.98, "asymmetry": 0.76, "isotope": "33S", "quadrupole_coupling_size_MHz": 3.32, "highest_NQR_line_MHz": 1.81}}}, "ground_state": {"method": "r²SCAN+rVV10", "program": "dft", "energy_above_hull_meV_per_atom": 56, "magnetic_order": "none"}, "notes_on_the_results": {"notes": ["Where the asymmetry is near 1, Vzz's sign and axis say little."]}, "run_times": {"this_property": ["r²SCAN+rVV10 single point with electric field gradients (18 atoms, 96 k-points): 15 s on 16 vCPUs (AMD EPYC)."]}}